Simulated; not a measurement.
{"formula": "CaMg5Zn2", "space_group": "Immm", "property": "orbital make-up of the electronic states", "method": {"name": "r²SCAN, with Löwdin's projections of the states", "program": "our DFT code", "known_error": "In our tests on 61 crystals, our DFT code and VASP agreed within 0.05 eV on a centre and 1 point on a share nine times in ten, but another choice of orbitals often changes a share by 10 to 60% of itself, and typically moves a centre by 0.1 eV, or by 0.3 for an early metal's d and 0.7 for a metal's p."}, "notes": ["Our DFT code projects the states on free atoms' orbitals, made orthogonal by Löwdin's method, and our own script averages over energy, so counts and shares are approximate.", "A shell's centre is the mean energy of the middle 80% of its filled states, over all its element's atoms, and its marks are the means around their 10% and 90% points. Its count includes its share of the bonds, so a formally empty shell has one too.", "In our tests against measurement (in arXiv:1505.05245 and arXiv:2007.11150), r²SCAN put the d states of Zn and Cd 1.6 to 3.2 eV too high.", "Energies are from the Fermi level, and states are counted down to −17 eV. A shell may have gaps between its marks, so its centre is a mean and needn't be a level. Weight in a distant band can pull a mark far out, and the centre too.", "Densities of states are of both spins, and are converged to about 5%, except beside narrow peaks and in dips. Those at the Fermi level are averaged over about 0.1 eV, so beside a steep edge they take in its tail.", "The empty d shell of Ca is projected on for the shares, and not for the counts.", "The d shell of Ca is wide enough to take in part of the neighbours' states, so its weight at the Fermi level can be too high."], "caution": "Some of these results are doubtful; see the notes after them.", "structure": {"cell": {"a": 3.789, "b": 8.598, "c": 10.971}, "sites": [["Ca", "2a", 0, 0, 0], ["Mg", "2d", 0.5, 0, 0.5], ["Mg", "8l", 0, 0.1975, 0.3509], ["Zn", "4j", 0.5, 0, 0.2358]], "relaxed_in": "r²SCAN", "starting_structure": "a calculated one from the Alexandria database"}, "values": {"filled_shells": {"Zn 3d": {"electrons_per_atom": 10.0, "centre_eV": -7.38, "lower_mark_eV": -7.4, "upper_mark_eV": -7.3}}, "states_at_the_fermi_level_per_eV_per_atom": 0.38, "mean_states_per_eV_per_atom_in_ranges_from_the_fermi_level": {"−1.5 to 0 eV": 0.44, "−0.3 to 0 eV": 0.42, "0 to 0.3 eV": 0.34, "0 to 1.5 eV": 0.35}, "shares_at_the_fermi_level_percent": {"Ca 3d": 19, "the rest": 81}, "states_at_the_fermi_level_per_eV_per_atom_of_its_element": {"Ca 3d": 0.58, "Zn 3d": 0.003}}, "ground_state": {"method": "r²SCAN", "program": "our DFT code", "energy_above_hull_meV_per_atom": 13, "magnetic_order": "none"}, "notes_on_the_results": {"notes": ["Within 1.5 eV of the Fermi level the density of states, per eV and atom and averaged over about 0.1 eV, is highest (0.52) at −0.40 eV. Within 1.5 eV of the Fermi level it is lowest (0.31) at +0.35 eV.", "The rest of the states lies in shells that aren't named, such as most elements' outer s, or in no orbital, as between the atoms. At the Fermi level it is so large that the named shells are a poor description. Most metals' empty p shells aren't projected on, so their neighbours' counts and shares take in part of that weight."]}, "run_times": {"this_property": ["Our DFT code, r²SCAN single point with density of states, 2 runs (8 atoms, 10×10×10 k-mesh, 19×19×19 k-mesh for the density of states): 52 to 58 s each on 16 vCPUs (AMD EPYC).", "Of these, the runs added for the analysis of the shells (methods run: r²SCAN) used 14 vCPU-minutes.", "Of these, the runs added for the analysis of the Fermi level (methods run: r²SCAN) used 15 vCPU-minutes.", "A calculation may also rest on runs that weren't added for it."]}}